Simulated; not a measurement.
{"formula": "Na2TlRuCl8", "space_group": "P2/m", "property": "refractive index and optical absorption", "method": {"name": "r²SCAN+rVV10 by independent particles, moved to HSE06's gap, without excitons, local fields, phonons or spin–orbit coupling", "program": "dft", "known_error": "We have no test on magnets, and in our tests on 54 other crystals with direct gaps over 1.2 eV, it missed the refractive index measured below the gap by 3% on average."}, "notes": ["Spin–orbit coupling, which is left out, may change the gap and this spectrum.", "The onsets share the error of HSE06's gap. In our one test on a magnet of a 4d or 5d metal HSE06's gap was about 2 eV wider than the measured one, and in 44 magnetic insulators of 3d metals it missed by 0.7 eV on average.", "The remaining notes are on the crystal's structure and ground state.", "Without a U, the gap in r²SCAN+rVV10 of a compound with moments on an open d shell can be several times too narrow.", "The magnetic orders were compared without spin–orbit coupling, which is strong on Ru, and can change which is lowest.", "r²SCAN+rVV10 can choose the wrong magnetic order, or give one to a crystal that really has none."], "caution": "Some of these results are doubtful; see the notes after them.", "structure": {"cell": {"a": 5.927, "b": 7.794, "c": 6.269, "beta": 92.31}, "sites": [["Na", "2i", 0, 0.2618, 0], ["Tl", "1g", 0.5, 0, 0.5], ["Ru", "1h", 0.5, 0.5, 0.5], ["Cl", "2m", 0.2417, 0, 0.1664], ["Cl", "2n", 0.2712, 0.5, 0.1869], ["Cl", "4o", 0.2776, 0.279, 0.6417]], "relaxed_in": "r²SCAN+rVV10", "starting_structure": "a calculated one from the Alexandria database"}, "values": {"refractive_index_at_long_wavelengths": 2.05, "electronic_permittivity": 4.2, "refractive_index_at_589_nm": 2.28, "refractive_index_at_589_nm_by_polarisation": {"at 37° from a": 1.95, "at 39° from c": 2.25, "along b": 2.59}, "birefringence_at_long_wavelengths": 0.36, "birefringence_at_589_nm": 0.643, "abbe_number": null, "onset_of_direct_absorption_at_1_per_μm_eV": 2.16, "onset_above_band_gap_eV": 0.27, "onset_of_direct_absorption_at_10_per_μm_eV": 2.76, "direct_absorption_at_589_nm_per_μm": 0.053, "efficiency_of_an_ideal_solar_cell_0.5_μm_thick_by_direct_absorption_percent": 12.8}, "ground_state": {"method": "r²SCAN+rVV10", "program": "dft", "energy_above_hull_meV_per_atom": 40, "magnetic_order": "antiferromagnetic"}, "notes_on_the_results": {"notes": ["Every transition is moved up by 1.24 eV, which makes the least direct gap 1.89 eV, as in HSE06. That is also its band gap.", "The transition across r²SCAN+rVV10's least direct gap is forbidden or nearly so: its Kane energy 2|p|²/m is under 0.01 eV. No transition at that point up to 3.0 eV higher has a mean Kane energy of 1 eV.", "Some polarisation reaches 1 per μm at 2.13 eV, and at 2.51 eV all of them do, a spread of 0.38 eV. The first polarisation lies at 40° from c and the last at 43° from c, 82° apart. In between, the strongest absorption falls back to 0.62 per μm, at 2.34 eV.", "Up to 9 eV, the mean ε₂, smoothed by 0.1 eV, has 5 peaks, of which the lowest in energy and the most prominent are 5.2 at 2.9 eV, 3.7 at 5.5 eV, 3.0 at 6.1 eV and 3.9 at 7.2 eV.", "Light of 589 nm lies above the direct gap, so the index there is the real part of a complex one, which we haven't tested and which can change fast with the wavelength. The mean index rises by 0.2804 from 656 to 486 nm, for an Abbe number of 4.6, which doesn't count, since the crystal absorbs at or near those wavelengths.", "Sunlight (AM1.5G) offers 17.2 mA/cm² above the band gap of 1.89 eV, of which a film 500 nm thick on a mirror, with no reflection at its front, absorbs 8.8. With only the radiative loss of a perfect absorber with that gap, a film's efficiency would be 12.8%. That is as uncertain as the absorption near the edge.", "The shift exceeds the gap that it corrects, so the strength of the absorption near the edge is uncertain. Where that absorption is strong, the index is uncertain too, even at long wavelengths. In a magnet one shift for all transitions is crude, and those within an ion's own shell, which colour many such crystals, are missing. With Tl, spin–orbit coupling could lower the edge by anything from almost nothing to about 1.2 eV, and no value from this spectrum is corrected for that. If p, d or f levels of Tl form a band edge, spin–orbit coupling mixes them, which can brighten a weak or forbidden transition, though not one that parity forbids, and can shrink the spread between polarisations."]}, "run_times": {"this_property": ["HSE06 single point with band energies (24 atoms, 16 k-points, bands at 3 k-points, spin-polarised): 65 s on 32 vCPUs (Intel Xeon).", "r²SCAN+rVV10 single point with independent-particle optics (24 atoms, 75 k-points, 219 bands, k·p interpolation between the k-points, spin-polarised): 3.4 min on 16 vCPUs (Intel Xeon).", "r²SCAN+rVV10 single point with independent-particle optics (24 atoms, 75 k-points, 1 k-point for the optics, 46 empty bands, spin-polarised): 98 s on 16 vCPUs (Intel Xeon).", "Together these used 1.9 vCPU-hours."]}}